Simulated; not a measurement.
{"formula": "LaHf2Ir2", "space_group": "I4/mmm", "property": "electron–phonon coupling and superconductivity", "method": {"name": "Harmonic phonons and their coupling to the electrons by linear response in PBEsol, with spin–orbit coupling, and then the isotropic Eliashberg equations, with an assumed μ* of 0.13, the conventional value (arXiv:cond-mat/9604124), which we take at the phonons' root mean square energy", "program": "dft", "known_error": "In our tests on 11 heavy superconductors it gave 0.4 to 3.4 times the measured transition temperatures, and typically 0.8 times."}, "notes": ["The mesh of phonons stands for a supercell 13 Å wide. The electrons' smearing of 0.4 eV, with which the phonons were calculated, can hide a weak charge-density wave. For the sums over the Fermi surface, the phonons and their coupling were interpolated onto a much denser mesh.", "Our own script gets the gap at 0 K, which is Δ and not 2Δ, from the isotropic transition by Mitrović's fit, the coherence length from that gap, and the penetration depth from λ and the plasma energy, as means over directions for a crystal without defects.", "It's in PBEsol since we don't run r²SCAN's linear response with spin–orbit coupling."], "caution": "Some of these results are doubtful; see the notes after them.", "structure": {"cell": {"a": 4.508, "c": 11.029}, "sites": [["La", "2a", 0, 0, 0], ["Hf", "4d", 0, 0.5, 0.25], ["Ir", "4e", 0, 0, 0.3803]], "relaxed_in": "r²SCAN", "starting_structure": "a calculated one from the Open Quantum Materials Database"}, "values": {"electron_phonon_coupling_lambda": 0.5, "lambda_by_the_element_that_moves": {"La": 0.14, "Hf": 0.17, "Ir": 0.19}, "three_lowest_branches_share_of_lambda_percent": 46, "most_strongly_coupled_share_of_the_zone_that_gives_half_of_lambda_percent": 44, "superconducting_temperature_K": 0.7, "superconducting_temperature_at_other_mu_star_K": {"0.10": 1.2, "0.16": 0.36}, "superconducting_temperature_anisotropic_K": 0.81, "superconducting_temperature_by_mcmillans_formula_K": 0.83, "superconducting_temperature_by_allen_and_dynes_formula_K": 0.84, "superconducting_gap_meV": 0.11, "london_penetration_depth_nm": 70, "coherence_length_nm": 430, "sommerfeld_coefficient_with_phonon_enhancement_mJ_per_K2_per_mol_of_formula_units": 16, "states_of_both_spins_at_fermi_level_per_eV_per_atom": 0.91, "plasma_energy_eV": 3.4, "root_mean_square_fermi_speed_1e6_m_per_s": 0.33, "coupling_weighted_logarithmic_mean_phonon_energy_meV": 9.5, "coupling_weighted_root_mean_square_phonon_energy_meV": 12, "lambda_times_mean_square_phonon_energy_meV2": 75, "phonon_energy_below_which_half_of_lambda_lies_meV": 9.6, "highest_phonon_energy_meV": 24}, "ground_state": {"method": "r²SCAN", "program": "dft", "energy_above_hull_meV_per_atom": 0, "magnetic_order": "none"}, "notes_on_the_results": {"notes": ["The values aren't for the structure given, but for the one to which it relaxes again in PBEsol without spin–orbit coupling, where its volume is 2.4% smaller.", "The density of states is averaged over much less than 0.1 eV, and a mean over that range differs from it.", "The anisotropic transition temperature is from equations that let the gap vary over the Fermi surface, and follow the density of states away from the Fermi level. At a quarter of that temperature, the middle 90% of the states at the Fermi level have gaps of 0.090 to 0.156 meV, a spread of 55% of their mean. With a transition under 1 K, that spread is unsure, and isn't among the values.", "With an eighth of the points on the mesh for the Fermi surface, λ comes out within 1%, and the transition within 0.1 K. The full mesh's density of states is within 3% of the converged one. The phonons' own mesh wasn't refined. At q = (0.5, 0, 0.5) in the reciprocal axes of the cell that is given, where a distortion would double the primitive cell, the phonons are merely interpolated, so an instability there could be missed."]}, "run_times": {"this_property": ["PBEsol single point, 2 runs (5 atoms): 3 s (75 k-points) and 21 s (864 k-points) on 4 vCPUs (AMD EPYC).", "PBEsol relaxation (5 atoms, 400 k-points, 5 steps): 9 s on 4 vCPUs (AMD EPYC 9R45).", "PBEsol+SOC DFPT electron–phonon coupling with its ground state, Boltzmann resistivity and Eliashberg equations (5 atoms, 432 k-points, 16-point q-mesh, 8,192-point fine k- and q-mesh): 92 min on 60 vCPUs (AMD EPYC).", "Together these used 92 vCPU-hours."]}}